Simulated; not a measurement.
{"formula": "Ho2Cu2O2SeS", "space_group": "P4mm", "property": "relaxed structure and formation energy", "method": {"name": "r²SCAN", "program": "our DFT code", "known_error": "On compounds of trivalent lanthanides with 4f in the core in our tests, it missed measured volumes by 1.5% and five formation enthalpies by 0.1 eV per atom on average. Its competing phases and elements may have used any of our builds. Put on one zero, their energies agreed within 0.13 meV per atom in nine of ten, but about one magnetic run in fifty ended in another state."}, "notes": ["A learned potential took the relaxation's first steps, and DFT finished it. No distortion of lower symmetry was looked for, except any that an order of spins or orbitals brings, so the crystal may be unstable against one.", "The hull is built from a list of measured and predicted phases of these elements, in the same method. Most of those were relaxed by a learned potential and then loosely by DFT, which in a few left the potential's cell as it was.", "A label such as Ho1 counts that element's sites, in the structure's order.", "Our list of phases has no other structure of this formula, so none was compared.", "Ho is calculated as trivalent, with its 4f electrons held in the core, so their moment and levels are left out. Its PAW file is pslibrary's, regenerated with an added f projector that was set by agreement with VASP.", "Holding 4f in the core leaves false steps in formation energy from one lanthanide to the next. In our tests against measurement, and relative to La₂O₃, the sesquioxides in plain r²SCAN are bound too weakly by 0.4 eV for each Pr, 0.25 for Nd and 0.1 for Sm, and too strongly by up to 0.1 for Tb to Er and 0.2 for Tm. Gd's and Lu's, with 4f in the valence, are 0.15 and 0.2 too weak on that scale. The steps are smaller in alloys. The energy above the hull mostly cancels these steps. A frozen 4f shell overstates the lanthanides' contraction. In our r²SCAN tests against measured cells, insulators' volumes were typically 2% too large with Pr or Nd and 1 to 2% too small with Dy to Tm, against 0.5% too large with Y, La or Lu.", "r²SCAN puts Cu's and Ag's filled d levels too high, so such a compound's gap is typically 0.6 to 1.1 eV too narrow, and can close."], "structure": {"cell": {"a": 3.815, "c": 8.521}, "sites": [["Ho", "1a", 0, 0, 0], ["Ho", "1b", 0.5, 0.5, 0.2624], ["Cu", "2c", 0.5, 0, 0.6543], ["O", "2c", 0.5, 0, 0.1311], ["Se", "1a", 0, 0, 0.4577], ["S", "1b", 0.5, 0.5, 0.8166]], "relaxed_in": "r²SCAN", "before_relaxation": {"source": "a calculated one from the Open Quantum Materials Database", "space_group": "P4mm", "cell": {"a": 3.82, "c": 8.573}, "sites": [["Ho", "1a", 0, 0, 0], ["Ho", "1b", 0.5, 0.5, 0.2629], ["Cu", "2c", 0.5, 0, 0.6527], ["O", "2c", 0.5, 0, 0.1311], ["Se", "1a", 0, 0, 0.4574], ["S", "1b", 0.5, 0.5, 0.8164]]}}, "values": {"formation_energy_eV_per_atom": -2.251, "energy_above_hull_meV_per_atom": 43, "band_gap_eV": 1.8, "gap_is_direct": true, "least_direct_gap_eV": 1.8, "density_g_per_cm3": 8.03, "volume_Å3_per_atom": 15.5, "magnetic_order_without_4f_moments": "none", "dimensions_of_bonding": 3, "is_polar": true, "nearest_neighbours_Å": {"Ho–O": 2.21, "Cu–S": 2.36, "Cu–Se": 2.54}, "neighbours": {"Ho1": "4 O at 2.21 Å and 4 S at 3.12 Å", "Ho2": "4 O at 2.21 Å and 4 Se at 3.17 Å [HoO₄Se₄ square antiprism]", "Cu": "2 S at 2.36 Å, 2 Se at 2.54 Å and 4 Cu at 2.70 Å [CuS₂Se₂ tetrahedron, angles 97 to 113°]", "O": "4 Ho at 2.21 Å", "Se": "4 Cu at 2.54 Å and 4 Ho at 3.17 Å", "S": "4 Cu at 2.36 Å and 4 Ho at 3.12 Å"}, "shortest_distances_of_other_pairs_Å": {"Ho–Ho": 3.5, "Ho–Cu": 3.51}, "lowest_mixture_of_other_formulas": [{"formula": "Ho2O2S", "space_group": "P-3m1", "share_of_atoms": 0.625, "formation_energy_eV_per_atom": -3.575, "structure_is_from": "the Materials Project"}, {"formula": "Cu3Se2", "space_group": "P-42_1m", "share_of_atoms": 0.312, "formation_energy_eV_per_atom": -0.191, "structure_is_from": "the Materials Project"}, {"formula": "Cu", "share_of_atoms": 0.062}], "energy_above_that_mixture_meV_per_atom": 43}, "notes_on_the_results": {"notes": ["Through its 4 O and 4 S, Ho1 shares faces with 4 Ho, edges with 4 Ho and 4 Cu, and corners with 4 Ho and 8 Cu. Through its 4 O and 4 Se, Ho2 shares faces with 4 Ho, edges with 4 Ho and 4 Cu, and corners with 4 Ho and 8 Cu. Through its 2 Se and 2 S, Cu shares edges with 4 Ho and 4 Cu, and corners with 8 Ho and 4 Cu (Cu–Se/S–Cu 97 to 108°).", "The formation energy is relative to hcp Ho (taken without spin, though weak 5d moments would lower that metal by about 20 meV per atom in r²SCAN with 4f frozen), fcc Cu, O₂ molecules, trigonal Se and orthorhombic S₈.", "No moments survive from a start with parallel spins.", "The band gap is direct, at Γ."]}, "run_times": {"relaxation_and_ground_state": ["The learned potential PET-OMat, first guess at the structure, which DFT may not use (8 atoms): 9 s on 4 vCPUs (AMD EPYC).", "Our DFT code, r²SCAN single point, 2 runs (8 atoms): 20 s (294 k-points) and 25 s (72 k-points, spin-polarised) on 4 vCPUs (Intel Xeon).", "Our DFT code, r²SCAN relaxation (8 atoms, 72 k-points, 6 steps): 16 s on 4 vCPUs (Intel Xeon).", "Our DFT code, r²SCAN single point with band energies, 2 runs (8 atoms, 72 k-points): 9 s (bands at 3 k-points) and 22 s (bands at 69 k-points) on 4 vCPUs (Intel Xeon).", "Together these used 6.7 vCPU-minutes."]}}